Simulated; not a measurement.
{"formula": "ScZr6Ti2", "space_group": "C2/c", "property": "orbital make-up of the electronic states", "method": {"name": "r²SCAN, with Löwdin's projections of the states", "program": "our DFT code", "known_error": "In our tests on 61 crystals, our DFT code and VASP agreed within 0.05 eV on a centre and 1 point on a share nine times in ten, but another choice of orbitals often changes a share by 10 to 60% of itself, and typically moves a centre by 0.1 eV, or by 0.3 for an early metal's d and 0.7 for a metal's p."}, "notes": ["Our DFT code projects the states on free atoms' orbitals, made orthogonal by Löwdin's method, and our own script averages over energy, so counts and shares are approximate."], "caution": "The crystal's structure or ground state is in some doubt; see the notes after the results.", "structure": {"cell": {"a": 10.945, "b": 12.974, "c": 5.879, "beta": 106.3}, "sites": [["Sc", "4e", 0, 0.103, 0.25], ["Zr", "8f", 0.0529, 0.3144, 0.0242], ["Zr", "8f", 0.1543, 0.0972, 0.8164], ["Zr", "8f", 0.2292, 0.3183, 0.6853], ["Ti", "8f", 0.1335, 0.4919, 0.3519]], "relaxed_in": "r²SCAN", "starting_structure": "a calculated one from the Alexandria database"}, "values": {"filled_shells": null, "shares_at_the_fermi_level_percent": null}, "ground_state": {"method": "r²SCAN", "program": "our DFT code", "energy_above_hull_meV_per_atom": 114, "magnetic_order": "antiferromagnetic"}, "notes_on_the_results": {"notes": ["A run for this analysis departs from the ground state's: a moment differs by 0.17 μB. So one of the two isn't converged, or they are in different states. For that reason its figures, which follow, don't count as the crystal's values. Filled states per atom, of the shells that this analysis covers, with their centre, and in brackets their mean energies around the 10% and the 90% mark: Sc 3d, 1.8 electrons at −1.09 eV (−2.33 to −0.19); Zr 4d, 3.2 electrons at −1.33 eV (−2.52 to −0.29); Ti 3d, 2.9 electrons at −1.12 eV (−2.32 to −0.23). Energies are from the Fermi level, and states are counted down to −17 eV. A shell may have gaps between its marks, and a little weight in a distant band can pull either one far out. The d shell of Sc is wide enough to take in part of its neighbours' states, so its count can be too high.", "A run for this analysis departs from the ground state's: a moment differs by 0.17 μB. So one of the two isn't converged, or they are in different states. For that reason its figures, which follow, don't count as the crystal's values. States at the Fermi level, per eV and per atom of each element: Sc 3d 0.865, Zr 4d 0.944 and Ti 3d 1.034. So the states there are 9% Sc 3d, 57% Zr 4d, 21% Ti 3d and 13% in other orbitals. The d shell of Sc is wide enough to take in part of its neighbours' states, so its share can be too high. All the states, of both spins, per eV and atom: 1.099 at the Fermi level. Below it they average 1.298 over 0.3 eV and 1.379 over 1.5 eV, and above it 1.243 and 1.235. Within 1.5 eV of the Fermi level, and averaged over about 0.1 eV, that density is highest (1.63) at −0.90 eV. It is lowest (1.03) at +0.75 eV.", "The remaining notes are on the crystal's structure and ground state.", "DFT often gives a metal weak moments that the real one lacks, so this one's may not be real."]}, "run_times": {"this_property": ["Our DFT code, r²SCAN single point with density of states, 2 runs (36 atoms, 420-point k-mesh for the density of states, spin-polarised): 26 min (72 k-points) and 83 min (250 k-points) on 16 vCPUs."]}}